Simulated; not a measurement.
{"formula": "Sc2HfRu2", "space_group": "Cmmm", "property": "Bader charges", "method": {"name": "r²SCAN, with Bader's analysis of the density", "program": "our DFT code", "known_error": "In our tests on over 100 crystals, our DFT code's and VASP's mean charges of an element differed by 0.01 e in the median, and by about 0.3 e at most, in perchlorates, where our DFT code's match a calculation with all the electrons."}, "notes": ["A Bader charge is not an oxidation state: in a salt it's usually smaller, and in an alloy it also counts how the atoms share the space.", "Our own script averages the atoms' charges, and gives any maximum of the density on a bond between two like atoms of a non-metal or metalloid to those atoms.", "Electrons between the atoms, as in an electride, count as an atom's unless the density has a maximum there.", "The values leave out spin–orbit coupling."], "values": {"mean_charges_e": {"Sc": 1.19, "Hf": 1.56, "Ru": -1.97}, "mean_basin_volumes_Å3": {"Sc": 16.5, "Hf": 12.8, "Ru": 26.0}}, "structure": {"cell": {"a": 3.196, "b": 19.278, "c": 3.172}, "sites": [["Sc", "4i", 0, 0.166, 0], ["Hf", "2a", 0, 0, 0], ["Ru", "4j", 0, 0.415, 0.5]], "relaxed_in": "r²SCAN", "starting_structure": "a calculated one from the Alexandria database"}, "ground_state": {"method": "r²SCAN", "program": "our DFT code", "energy_above_hull_meV_per_atom": 77, "magnetic_order": "none"}, "run_times": {"this_property": ["Our DFT code, r²SCAN single point with Bader charges (5 atoms, 960 k-points): 35 s on 4 vCPUs (Intel Xeon)."]}}